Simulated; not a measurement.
{"formula": "InAlTe3", "space_group": "Cc", "property": "point defect", "of": {"defect": "Mg on In's site"}, "method": {"name": "HSE06 supercell at one k-point, with the atoms held where r²SCAN+rVV10 left them after a search in PBEsol, and corrected for its size", "program": "VASP 6.6.1, with our DFT code for the band gap and the permittivities, and pydefect 0.10.1 for the correction"}, "notes": ["Charges from +1 to −1 were calculated, in a supercell of 50 atoms whose images lie 11.8 Å apart. There, at one mean-value k-point, away from Γ, VASP relaxed eight defect structures with PBEsol, and then, with r²SCAN+rVV10, the best at each charge that the defect held. A relaxation stops, often at its first step in the second functional, once it is predicted to gain under 4 meV more in the first or 8 meV in the second, and that gain is counted. One that runs out of steps may have up to 50 meV left. The size correction (after Kumagai and Oba) uses a static permittivity of 10.4 to 13.3 by axis.", "Only the nearest neighbours are listed, so longer bonds may be left out.", "The remaining notes are on the crystal's structure and ground state.", "The gap in r²SCAN+rVV10 is typically 20 to 30% too narrow, by our tests.", "With spin–orbit coupling a gap in r²SCAN+rVV10 is usually too narrow, so it needn't be nearer the real one than the gap without."], "caution": "Some of these results are doubtful; see the notes after them.", "values": {"host_band_gap_eV": 1.6, "stable_charges": [0, -1], "transition_levels": [{"charges": "0/-1", "above_valence_band_eV": null, "below_conduction_band_eV": null}]}, "structure": {"cell": {"a": 7.405, "b": 13.027, "c": 7.349, "beta": 106.73}, "sites": [["In", "4a", 0, 0.2481, 0], ["Al", "4a", 0.0296, 0.4167, 0.5079], ["Te", "4a", 0.3629, 0.0712, 0.6335], ["Te", "4a", 0.3873, 0.4259, 0.6466], ["Te", "4a", 0.4001, 0.2603, 0.0996]], "relaxed_in": "r²SCAN+rVV10", "starting_structure": "a calculated one, made by putting other elements into a structure from the Materials Project or the Crystallography Open Database and relaxing it with the learned potential PET-OMat"}, "ground_state": {"method": "r²SCAN+rVV10", "program": "our DFT code", "energy_above_hull_meV_per_atom": 0, "magnetic_order": "none"}, "notes_on_the_results": {"notes": ["VASP then ran HSE06 on two of the defect's structures and on the perfect cell, with the atoms held. Those are the states that were stable in r²SCAN or might become so, and the hybrid hasn't tested any other charge. The valence-band top is the perfect cell's highest level, moved by r²SCAN's step from its k-point to the true top, and the gap of 1.6 eV is HSE06's by our DFT code. These values leave out spin–orbit coupling, which narrows the ground state's gap by 0.14 eV.", "A carrier is widely spread in the hybrid. In so small a cell its exchange with itself and the size correction then make its level too deep, so that isn't settled. In our tests such acceptors came out 0.15 to 0.35 eV deeper than measured.", "As the Fermi level rises through the gap, the defect's charge goes from 0 to −1. (0/−1) isn't settled, and came out 0.12 eV above the valence-band top and 1.48 eV below the conduction-band bottom. No positive state was found to be stable in the gap.", "Counting from the valence-band top, the study from r²SCAN+rVV10's energies, in the same gap, has (0/−1) shallow, about 0.055 eV from the valence-band top by a hydrogen-like model.", "At a charge of −1, it has 4 Te at 2.71 to 2.82 Å, where In had 4 Te at 2.74 to 2.85 Å. At a charge of 0, with one unpaired electron and 33% of the atoms' spin on one Te, it has 4 Te at 2.74 to 2.81 Å, where In had 4 Te at 2.74 to 2.85 Å.", "At a charge of 0 a carrier has a wide orbital, which in so small a cell gains up to 0.08 eV too much by exchange with itself, so it may be bound that much less."], "on_the_method": {"known_error": "Only two deep acceptors' levels were checked, which were 0.06 and 0.13 eV deeper than measured."}}, "run_times": {"this_property": ["Our DFT code, r²SCAN single point, 2 runs (10 atoms): 8 s (3×3×3 k-mesh) and 29 s (5×5×5 k-mesh) on 4 vCPUs (Intel Xeon 6975P-C).", "Our DFT code, r²SCAN single point with band energies, 2 runs (10 atoms, 3×3×3 k-mesh): 10 s (bands at 26 k-points) and 93 s (bands at 79 k-points) on 4 vCPUs (AMD EPYC).", "Our DFT code, r²SCAN single point with band energies (10 atoms, 3×3×3 k-mesh, bands at 17 k-points): 6 s on 16 vCPUs (Intel Xeon).", "Our DFT code, HSE06 single point with band energies (10 atoms, 45 k-points, bands at 4 k-points): 2.6 min on 16 vCPUs (AMD EPYC).", "Our DFT code, r²SCAN single point with band energies (10 atoms, 4×4×4 k-mesh, bands at 4 k-points): 19 s on 4 vCPUs (AMD EPYC).", "Our DFT code, r²SCAN DFPT Γ-point phonons, permittivity and Born charges with their ground state (10 atoms, 45 k-points, 5×5×5 k-mesh for the density and further k-points of its own for the field's response): 2.6 min on 16 vCPUs (AMD EPYC).", "pydefect, finite-size charge corrections, 9 runs: 2 to 3 s each on 4 vCPUs (AMD EPYC), summing to 26 s.", "Its runs, timed or not, include those on the perfect crystal, and the semilocal search for the defect's structures."]}}